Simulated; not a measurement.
{"formula": "Mn2P2S7", "space_group": "C2", "property": "electric field gradients and quadrupole couplings", "method": {"name": "r²SCAN", "program": "dft", "known_error": "In our tests on 74 crystals, none a known magnet or with a U, 83 quadrupole couplings lay typically 10% from the measured ones, but small ones can be far off, and in four salts with nearly degenerate d orbitals Fe's Mössbauer splittings were mostly 1.6 to 3 times too large."}, "notes": ["The gradients are for atoms at rest. Vzz is the tensor's principal value of largest size. A coupling is the size of eQVzz/h, for the isotope's tabulated quadrupole moment Q (Stone, IAEA, INDC(NDS)-0833, 2021). A site's number counts its element's sites in the structure's order.", "The gradients are those of the magnetic state, whose order, uneven filling of the orbitals or slight distortion can give a site a gradient or an asymmetry that the structure's symmetry forbids. Where it makes a site's atoms differ, the largest is given. An NQR line leaves out the hyperfine field of that order, which would split it.", "The remaining notes are on the crystal's structure and ground state.", "r²SCAN can choose the wrong magnetic order, or give one to a crystal that really has none."], "caution": "Some of these results are doubtful; see the notes after them.", "values": {"sites": {"Mn": {"Vzz_1e21_V_per_m2": 2.78, "asymmetry": 0.86, "Vzz_axis": "at 76° to its shortest bond (to S)", "isotope": "55Mn", "quadrupole_coupling_size_MHz": 22.2, "highest_NQR_line_MHz": 6.01}, "P": {"Vzz_1e21_V_per_m2": -3.04, "asymmetry": 0.81}, "S1": {"Vzz_1e21_V_per_m2": -21.8, "asymmetry": 0.55, "isotope": "33S", "quadrupole_coupling_size_MHz": 36.6, "highest_NQR_line_MHz": 19.2}, "S2": {"Vzz_1e21_V_per_m2": 18.4, "asymmetry": 0.25, "isotope": "33S", "quadrupole_coupling_size_MHz": 30.9, "highest_NQR_line_MHz": 15.6}, "S3": {"Vzz_1e21_V_per_m2": 16.8, "asymmetry": 0.41, "isotope": "33S", "quadrupole_coupling_size_MHz": 28.3, "highest_NQR_line_MHz": 14.5}, "S4": {"Vzz_1e21_V_per_m2": 18.9, "asymmetry": 0.26, "isotope": "33S", "quadrupole_coupling_size_MHz": 31.6, "highest_NQR_line_MHz": 16.0}}}, "structure": {"cell": {"a": 10.71, "b": 5.809, "c": 8.414, "beta": 106.9}, "sites": [["Mn", "4c", 0.1974, 0, 0.6495], ["P", "4c", 0.0842, 0.97, 0.2063], ["S", "2a", 0, 0.1929, 0], ["S", "4c", 0.0414, 0.7604, 0.7294], ["S", "4c", 0.1407, 0.2232, 0.3898], ["S", "4c", 0.2306, 0.8027, 0.1524]], "relaxed_in": "r²SCAN", "starting_structure": "a calculated one from the Open Quantum Materials Database"}, "ground_state": {"method": "r²SCAN", "program": "dft", "energy_above_hull_meV_per_atom": 54, "magnetic_order": "antiferromagnetic"}, "notes_on_the_results": {"notes": ["By Löwdin's projections, Mn's d orbitals hold 5.34 electrons, and dxy + dx²−y² − (dxz + dyz)/2 − dz² is +0.02, with z along the axis of Vzz. These counts move charge from anions to cations, so they compare only between sites with like neighbours, and to about 0.03 electron. A positive imbalance makes Vzz more positive, but uneven p orbitals, which aren't counted, often outweigh it.", "Where the asymmetry is near 1, Vzz's sign and axis say little.", "The remaining notes are on the crystal's structure and ground state.", "Without a U, the gap in r²SCAN of a compound with moments on an open d shell can be several times too narrow."]}, "run_times": {"this_property": ["r²SCAN single point with electric field gradients (22 atoms, 100 k-points, spin-polarised): 54 s on 16 vCPUs (AMD EPYC).", "r²SCAN single point (22 atoms, 100 k-points, spin-polarised): 58 s on 16 vCPUs (AMD EPYC).", "Together these used 30 vCPU-minutes."]}}